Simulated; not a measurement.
{"formula": "Cs2Ba2NpO6", "space_group": "C2/m", "property": "Bader charges", "method": {"name": "r²SCAN+U (U = 1 eV on Np), with Bader's analysis of the density", "program": "our DFT code", "known_error": "In our tests on over 100 crystals, our DFT code's and VASP's mean charges of an element differed by 0.01 e in the median, and by about 0.3 e at most, in perchlorates, where our DFT code's match a calculation with all the electrons."}, "notes": ["A Bader charge is not an oxidation state: in a salt it's usually smaller, and in an alloy it also counts how the atoms share the space.", "Our own script averages the atoms' charges, and gives any maximum of the density on a bond between two like atoms of a non-metal or metalloid to those atoms.", "The values leave out spin–orbit coupling.", "The remaining notes are on the crystal's structure and ground state.", "The ground state's moments on neptunium are the spins alone, without the orbital moments that spin–orbit coupling brings. The real moments on neptunium, and their order, may be quite different, or they may vanish.", "With spin–orbit coupling a gap in r²SCAN+U is usually too narrow, so it needn't be nearer the real one than the gap without.", "r²SCAN+U can choose the wrong magnetic order, or give one to a crystal that really has none."], "caution": "The crystal's structure or ground state is in some doubt; see the notes after the results.", "values": {"mean_charges_e": {"Cs": 0.83, "Ba": 1.55, "Np": 2.74, "O": -1.25}, "mean_basin_volumes_Å3": {"Cs": 35.7, "Ba": 25.6, "Np": 14.3, "O": 17.4}}, "structure": {"cell": {"a": 6.688, "b": 11.178, "c": 7.176, "beta": 106.14}, "sites": [["Cs", "4g", 0, 0.1684, 0], ["Ba", "4h", 0, 0.3377, 0.5], ["Np", "2c", 0, 0, 0.5], ["O", "4i", 0.2031, 0, 0.3262], ["O", "8j", 0.1811, 0.1374, 0.6601]], "relaxed_in": "r²SCAN+U (U = 1 eV on Np)", "starting_structure": "a calculated one from the Alexandria database"}, "ground_state": {"method": "r²SCAN+U", "program": "our DFT code", "energy_above_hull_meV_per_atom": 28, "magnetic_order": "ferromagnetic", "kind_of_order_is_decided_in_this_method": false}, "notes_on_the_results": {"notes": ["The basins leave out 6% of the cell, where the density is under 0.001 electrons per bohr³.", "The remaining notes are on the crystal's structure and ground state.", "The magnetic order is undecided, since the lowest states are too close to rank with confidence."]}, "run_times": {"this_property": ["Our DFT code, r²SCAN+U single point with Bader charges (11 atoms, 192 k-points, spin-polarised): 56 s on 16 vCPUs (Intel Xeon)."]}}